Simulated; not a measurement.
{"series": "Core levels after adsorption of Mo(CO)6 on monoclinic ZrO₂(-111)", "what_changes": "how the surface is ended", "about": "These values are gathered from the members' own records, and the series may have further members that aren't given here. A pair of members is compared in the methods that have both. The methods disagree on it if two put it in opposite orders, each by more than any stated margin, and it's otherwise too close to tell if one is within that margin. Signs are counted likewise. A percentage is null where the mean size is within the margin. Agreement between methods doesn't show that they're right.", "quantities": [{"quantity": "Mo 3d5/2 binding energy from the clean face's vacuum level, in eV", "methods_and_checks": ["Plane-wave PAW DFT in VASP 6.6.1, as the difference of total energies with and without a core hole, corrected on a surface for the hole's periodic images. Each functional takes the same structure, which r²SCAN+rVV10 in our DFT code relaxed, mostly from a learned potential's proposal. Each element's binding energies are tied to one measured line, so the functionals' agreement on their size shows little, and it's their changes between members that test them. The runs have a frozen core, and on our test molecules r²SCAN's 2p shifts of Al, Si, P and S were on average 6 to 7% larger than all-electron PySCF's, by up to 0.6 eV, and some metals' were off by as large a share or more. A small shift whose initial- and final-state parts nearly cancel can be off by a larger one. A member with unlike atoms of an element gives the sort that its note names. Unless the quantity names an element, that atom can be of another element from one member to the next, as the one that binds comes first. Outside metals each face has its own zero, its vacuum level, so a change of binding energy between faces includes that of their potentials, and spectra wouldn't show it as it stands. Members can differ in their site and coverage, and their own records have the known errors."], "members": [{"member": "bare monoclinic ZrO₂(-111)", "note": "", "r²SCAN": 233.12, "HSE06": 233.21, "PBEsol": 233.01}, {"member": "hydroxylated monoclinic ZrO₂(-111), with 4.5 bridging OH per nm²", "note": "", "r²SCAN": 234.25, "HSE06": 234.28, "PBEsol": 234.13}], "agreement": {"margin": 0.1, "all methods": {"on_each_member's_sign": {"agree": 2, "disagree": 0}, "on_each_pair's_order": {"agree": 1, "disagree": 0}}, "HSE06 against r²SCAN": {"on_each_member's_sign": {"agree": 2, "disagree": 0}, "on_each_pair's_order": {"agree": 1, "disagree": 0}, "mean_difference": 0.06, "mean_absolute_difference_as_percent_of_the_mean_size": 0.0, "mean_absolute_difference_in_changes_between_members_as_percent_of_their_mean_size": 5.3}, "PBEsol against r²SCAN": {"on_each_member's_sign": {"agree": 2, "disagree": 0}, "on_each_pair's_order": {"agree": 1, "disagree": 0}, "mean_difference": -0.115, "mean_absolute_difference_as_percent_of_the_mean_size": 0.0, "mean_absolute_difference_in_changes_between_members_as_percent_of_their_mean_size": 0.9}}}, {"quantity": "shift from free Mo(CO)6's Mo bonded to 6 C, in eV", "methods_and_checks": ["Plane-wave PAW DFT in VASP 6.6.1, as the difference of total energies with and without a core hole, corrected on a surface for the hole's periodic images. Each functional takes the same structure, which r²SCAN+rVV10 in our DFT code relaxed, mostly from a learned potential's proposal. Each element's binding energies are tied to one measured line, so the functionals' agreement on their size shows little, and it's their changes between members that test them. The runs have a frozen core, and on our test molecules r²SCAN's 2p shifts of Al, Si, P and S were on average 6 to 7% larger than all-electron PySCF's, by up to 0.6 eV, and some metals' were off by as large a share or more. A small shift whose initial- and final-state parts nearly cancel can be off by a larger one. A member with unlike atoms of an element gives the sort that its note names. Unless the quantity names an element, that atom can be of another element from one member to the next, as the one that binds comes first. Outside metals each face has its own zero, its vacuum level, so a change of binding energy between faces includes that of their potentials, and spectra wouldn't show it as it stands. Members can differ in their site and coverage, and their own records have the known errors."], "members": [{"member": "bare monoclinic ZrO₂(-111)", "note": "", "r²SCAN": -1.73, "HSE06": -1.64, "PBEsol": -1.78}, {"member": "hydroxylated monoclinic ZrO₂(-111), with 4.5 bridging OH per nm²", "note": "", "r²SCAN": -0.6, "HSE06": -0.57, "PBEsol": -0.67}], "agreement": {"margin": 0.1, "all methods": {"on_each_member's_sign": {"agree": 2, "disagree": 0}, "on_each_pair's_order": {"agree": 1, "disagree": 0}}, "HSE06 against r²SCAN": {"on_each_member's_sign": {"agree": 2, "disagree": 0}, "on_each_pair's_order": {"agree": 1, "disagree": 0}, "mean_difference": 0.06, "mean_absolute_difference_as_percent_of_the_mean_size": 5.2, "mean_absolute_difference_in_changes_between_members_as_percent_of_their_mean_size": 5.3}, "PBEsol against r²SCAN": {"on_each_member's_sign": {"agree": 2, "disagree": 0}, "on_each_pair's_order": {"agree": 1, "disagree": 0}, "mean_difference": -0.06, "mean_absolute_difference_as_percent_of_the_mean_size": 5.2, "mean_absolute_difference_in_changes_between_members_as_percent_of_their_mean_size": 1.8}}}, {"quantity": "O 1s binding energy from the clean face's vacuum level, in eV", "methods_and_checks": ["Plane-wave PAW DFT in VASP 6.6.1, as the difference of total energies with and without a core hole, corrected on a surface for the hole's periodic images. Each functional takes the same structure, which r²SCAN+rVV10 in our DFT code relaxed, mostly from a learned potential's proposal. Each element's binding energies are tied to one measured line, so the functionals' agreement on their size shows little, and it's their changes between members that test them. The runs have a frozen core, and on our test molecules r²SCAN's 2p shifts of Al, Si, P and S were on average 6 to 7% larger than all-electron PySCF's, by up to 0.6 eV, and some metals' were off by as large a share or more. A small shift whose initial- and final-state parts nearly cancel can be off by a larger one. A member with unlike atoms of an element gives the sort that its note names. Unless the quantity names an element, that atom can be of another element from one member to the next, as the one that binds comes first. Outside metals each face has its own zero, its vacuum level, so a change of binding energy between faces includes that of their potentials, and spectra wouldn't show it as it stands. Members can differ in their site and coverage, and their own records have the known errors."], "members": [{"member": "bare monoclinic ZrO₂(-111)", "note": "", "r²SCAN": 537.37, "HSE06": 537.37, "PBEsol": 537.41}, {"member": "hydroxylated monoclinic ZrO₂(-111), with 4.5 bridging OH per nm²", "note": "", "r²SCAN": 539.11, "HSE06": 539.11, "PBEsol": 539.05}], "agreement": {"margin": 0.1, "all methods": {"on_each_member's_sign": {"agree": 2, "disagree": 0}, "on_each_pair's_order": {"agree": 1, "disagree": 0}}, "HSE06 against r²SCAN": {"on_each_member's_sign": {"agree": 2, "disagree": 0}, "on_each_pair's_order": {"agree": 1, "disagree": 0}, "mean_difference": 0.0, "mean_absolute_difference_as_percent_of_the_mean_size": 0.0, "mean_absolute_difference_in_changes_between_members_as_percent_of_their_mean_size": 0.0}, "PBEsol against r²SCAN": {"on_each_member's_sign": {"agree": 2, "disagree": 0}, "on_each_pair's_order": {"agree": 1, "disagree": 0}, "mean_absolute_difference_as_percent_of_the_mean_size": 0.0, "mean_absolute_difference_in_changes_between_members_as_percent_of_their_mean_size": 5.7}}}, {"quantity": "shift from free Mo(CO)6's O bonded to C, in eV", "methods_and_checks": ["Plane-wave PAW DFT in VASP 6.6.1, as the difference of total energies with and without a core hole, corrected on a surface for the hole's periodic images. Each functional takes the same structure, which r²SCAN+rVV10 in our DFT code relaxed, mostly from a learned potential's proposal. Each element's binding energies are tied to one measured line, so the functionals' agreement on their size shows little, and it's their changes between members that test them. The runs have a frozen core, and on our test molecules r²SCAN's 2p shifts of Al, Si, P and S were on average 6 to 7% larger than all-electron PySCF's, by up to 0.6 eV, and some metals' were off by as large a share or more. A small shift whose initial- and final-state parts nearly cancel can be off by a larger one. A member with unlike atoms of an element gives the sort that its note names. Unless the quantity names an element, that atom can be of another element from one member to the next, as the one that binds comes first. Outside metals each face has its own zero, its vacuum level, so a change of binding energy between faces includes that of their potentials, and spectra wouldn't show it as it stands. Members can differ in their site and coverage, and their own records have the known errors."], "members": [{"member": "bare monoclinic ZrO₂(-111)", "note": "", "r²SCAN": -2.41, "HSE06": -2.43, "PBEsol": -2.38}, {"member": "hydroxylated monoclinic ZrO₂(-111), with 4.5 bridging OH per nm²", "note": "", "r²SCAN": -0.68, "HSE06": -0.69, "PBEsol": -0.74}], "agreement": {"margin": 0.1, "all methods": {"on_each_member's_sign": {"agree": 2, "disagree": 0}, "on_each_pair's_order": {"agree": 1, "disagree": 0}}, "HSE06 against r²SCAN": {"on_each_member's_sign": {"agree": 2, "disagree": 0}, "on_each_pair's_order": {"agree": 1, "disagree": 0}, "mean_difference": -0.015, "mean_absolute_difference_as_percent_of_the_mean_size": 1.0, "mean_absolute_difference_in_changes_between_members_as_percent_of_their_mean_size": 0.6}, "PBEsol against r²SCAN": {"on_each_member's_sign": {"agree": 2, "disagree": 0}, "on_each_pair's_order": {"agree": 1, "disagree": 0}, "mean_difference": -0.015, "mean_absolute_difference_as_percent_of_the_mean_size": 2.9, "mean_absolute_difference_in_changes_between_members_as_percent_of_their_mean_size": 5.2}}}, {"quantity": "C 1s binding energy from the clean face's vacuum level, in eV", "methods_and_checks": ["Plane-wave PAW DFT in VASP 6.6.1, as the difference of total energies with and without a core hole, corrected on a surface for the hole's periodic images. Each functional takes the same structure, which r²SCAN+rVV10 in our DFT code relaxed, mostly from a learned potential's proposal. Each element's binding energies are tied to one measured line, so the functionals' agreement on their size shows little, and it's their changes between members that test them. The runs have a frozen core, and on our test molecules r²SCAN's 2p shifts of Al, Si, P and S were on average 6 to 7% larger than all-electron PySCF's, by up to 0.6 eV, and some metals' were off by as large a share or more. A small shift whose initial- and final-state parts nearly cancel can be off by a larger one. A member with unlike atoms of an element gives the sort that its note names. Unless the quantity names an element, that atom can be of another element from one member to the next, as the one that binds comes first. Outside metals each face has its own zero, its vacuum level, so a change of binding energy between faces includes that of their potentials, and spectra wouldn't show it as it stands. Members can differ in their site and coverage, and their own records have the known errors."], "members": [{"member": "bare monoclinic ZrO₂(-111)", "note": "", "r²SCAN": 291.98, "HSE06": 292.29, "PBEsol": 292.0}, {"member": "hydroxylated monoclinic ZrO₂(-111), with 4.5 bridging OH per nm²", "note": "Its energy was slow to settle, probably as electrons drifted into a level that the hole pulls down, so every functional's value may include some or all of that transfer.", "HSE06": 293.21, "PBEsol": 292.73}]}, {"quantity": "shift from free Mo(CO)6's C bonded to O and Mo, in eV", "methods_and_checks": ["Plane-wave PAW DFT in VASP 6.6.1, as the difference of total energies with and without a core hole, corrected on a surface for the hole's periodic images. Each functional takes the same structure, which r²SCAN+rVV10 in our DFT code relaxed, mostly from a learned potential's proposal. Each element's binding energies are tied to one measured line, so the functionals' agreement on their size shows little, and it's their changes between members that test them. The runs have a frozen core, and on our test molecules r²SCAN's 2p shifts of Al, Si, P and S were on average 6 to 7% larger than all-electron PySCF's, by up to 0.6 eV, and some metals' were off by as large a share or more. A small shift whose initial- and final-state parts nearly cancel can be off by a larger one. A member with unlike atoms of an element gives the sort that its note names. Unless the quantity names an element, that atom can be of another element from one member to the next, as the one that binds comes first. Outside metals each face has its own zero, its vacuum level, so a change of binding energy between faces includes that of their potentials, and spectra wouldn't show it as it stands. Members can differ in their site and coverage, and their own records have the known errors."], "members": [{"member": "bare monoclinic ZrO₂(-111)", "note": "", "r²SCAN": -1.42, "HSE06": -1.48, "PBEsol": -1.41}, {"member": "hydroxylated monoclinic ZrO₂(-111), with 4.5 bridging OH per nm²", "note": "Its energy was slow to settle, probably as electrons drifted into a level that the hole pulls down, so every functional's value may include some or all of that transfer.", "HSE06": -0.56, "PBEsol": -0.67}]}, {"quantity": "shift from the substrate's own line, of a surface atom that the species has changed, in eV", "methods_and_checks": ["Plane-wave PAW DFT in VASP 6.6.1, as the difference of total energies with and without a core hole, corrected on a surface for the hole's periodic images. Each functional takes the same structure, which r²SCAN+rVV10 in our DFT code relaxed, mostly from a learned potential's proposal. Each element's binding energies are tied to one measured line, so the functionals' agreement on their size shows little, and it's their changes between members that test them. The runs have a frozen core, and on our test molecules r²SCAN's 2p shifts of Al, Si, P and S were on average 6 to 7% larger than all-electron PySCF's, by up to 0.6 eV, and some metals' were off by as large a share or more. A small shift whose initial- and final-state parts nearly cancel can be off by a larger one. A member with unlike atoms of an element gives the sort that its note names. Unless the quantity names an element, that atom can be of another element from one member to the next, as the one that binds comes first. Outside metals each face has its own zero, its vacuum level, so a change of binding energy between faces includes that of their potentials, and spectra wouldn't show it as it stands. Members can differ in their site and coverage, and their own records have the known errors."], "members": [{"member": "bare monoclinic ZrO₂(-111)", "note": "3d5/2 of surface Zr bonded to 6 O, and to O of the species; its own record has a doubt; its sort is unchecked against measurements. Its energy was slow to settle, probably as electrons drifted into a level that the hole pulls down, so every functional's value may include some or all of that transfer.", "HSE06": 0.05}, {"member": "hydroxylated monoclinic ZrO₂(-111), with 4.5 bridging OH per nm²", "note": "3d5/2 of surface Zr bonded to 6 O, and to O of the species; its sort is unchecked against measurements", "r²SCAN": -0.2, "HSE06": -0.21, "PBEsol": -0.18}]}]}